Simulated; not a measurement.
{"formula": "La6RhAu3", "space_group": "P2_1/c", "property": "orbital make-up of the electronic states", "method": {"name": "r²SCAN, with Löwdin's projections of the states", "program": "our DFT code", "known_error": "In our tests on 61 crystals, our DFT code and VASP agreed within 0.05 eV on a centre and 1 point on a share nine times in ten, but another choice of orbitals often changes a share by 10 to 60% of itself, and typically moves a centre by 0.1 eV, or by 0.3 for an early metal's d and 0.7 for a metal's p."}, "notes": ["Our DFT code projects the states on free atoms' orbitals, made orthogonal by Löwdin's method, and our own script averages over energy, so counts and shares are approximate.", "A shell's centre is the mean energy of the middle 80% of its filled states, over all its element's atoms, and its marks are the means around their 10% and 90% points. Its count includes its share of the bonds, so a formally empty shell has one too.", "Energies are from the Fermi level, and states are counted down to −12 eV, or −17 for La 5d. A shell may have gaps between its marks, so its centre is a mean and needn't be a level. Weight in a distant band can pull a mark far out, and the centre too.", "Densities of states are of both spins, and are converged to about 5%, except beside narrow peaks and in dips. Those at the Fermi level are averaged over about 0.1 eV, so beside a steep edge they take in its tail.", "The rest of the states lies in shells that aren't named, such as most elements' outer s, or in no orbital, as between the atoms. Most metals' empty p shells aren't projected on, so their neighbours' counts and shares take in part of that weight.", "The d shell of La is wide enough to take in part of the neighbours' states, so its weight in the filled states and at the Fermi level can be too high.", "The f shell of La is empty in the free atom, so its count is mixed in from other states, and its weight in the filled states and at the Fermi level depends much on the projection.", "These states are calculated without spin–orbit coupling, which would split Au 5d."], "structure": {"cell": {"a": 7.461, "b": 7.823, "c": 12.598, "beta": 120.85}, "sites": [["La", "4e", 0.0837, 0.055, 0.2467], ["La", "4e", 0.239, 0.6835, 0.0854], ["La", "4e", 0.3681, 0.1746, 0.0667], ["Rh", "2a", 0, 0, 0], ["Au", "2d", 0.5, 0, 0.5], ["Au", "4e", 0.3233, 0.1106, 0.7751]], "relaxed_in": "r²SCAN", "starting_structure": "a calculated one from the Alexandria database"}, "values": {"filled_shells": {"La 5d": {"electrons_per_atom": 2.1, "centre_eV": -1.81, "lower_mark_eV": -4.9, "upper_mark_eV": -0.2}, "La 4f": {"electrons_per_atom": 0.2, "centre_eV": -2.09, "lower_mark_eV": -5.1, "upper_mark_eV": -0.1}, "Rh 4d": {"electrons_per_atom": 8.3, "centre_eV": -3.08, "lower_mark_eV": -3.3, "upper_mark_eV": -2.8}, "Au 5d": {"electrons_per_atom": 9.5, "centre_eV": -5.11, "lower_mark_eV": -5.5, "upper_mark_eV": -4.8}}, "states_at_the_fermi_level_per_eV_per_atom": 0.96, "mean_states_per_eV_per_atom_in_ranges_from_the_fermi_level": {"−1.5 to 0 eV": 0.72, "−0.3 to 0 eV": 1.01, "0 to 0.3 eV": 1.09, "0 to 1.5 eV": 1.48}, "shares_at_the_fermi_level_percent": {"La 5d": 71, "La 4f": 7, "Au 5d": 2, "Rh 4d": 1, "the rest": 19}, "states_at_the_fermi_level_per_eV_per_atom_of_its_element": {"La 5d": 1.13, "La 4f": 0.11, "Rh 4d": 0.14, "Au 5d": 0.062}}, "ground_state": {"method": "r²SCAN", "program": "our DFT code", "energy_above_hull_meV_per_atom": 76, "magnetic_order": "none"}, "notes_on_the_results": {"notes": ["Within 1.5 eV of the Fermi level the density of states, per eV and atom and averaged over about 0.1 eV, is highest (1.79) at +1.20 eV. Within 1.5 eV of the Fermi level it is lowest (0.49) at −1.05 eV."]}, "run_times": {"this_property": ["Our DFT code, r²SCAN single point with density of states (20 atoms, 100 k-points, 486-point k-mesh for the density of states): 3.3 min on 16 vCPUs (Intel Xeon)."]}}